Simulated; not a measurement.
{"formula": "SrAl2Se4", "space_group": "Cccm", "property": "point defect", "of": {"defect": "Fe on Al's site"}, "method": {"name": "HSE06 supercell at one k-point, with the atoms held where r²SCAN+rVV10 left them after a search in PBEsol, and corrected for its size", "program": "VASP 6.6.1, with our DFT code for the band gap and the permittivities, and pydefect 0.10.1 for the correction", "known_error": "Twelve levels of V to Ni in five semiconductors, none an oxide or halide, lay 0.2 eV too near the valence band on average and up to 0.75."}, "notes": ["Charges from +3 to −3 were calculated, in a supercell of 56 atoms whose images lie 12.4 Å apart. There, at one mean-value k-point, away from Γ, VASP relaxed 39 defect structures with PBEsol, and then, with r²SCAN+rVV10, the best at each charge that the defect held. A relaxation stops, often at its first step in the second functional, once it is predicted to gain under 4 meV more in the first or 8 meV in the second, and that gain is counted. One that runs out of steps may have up to 50 meV left. The size correction (after Kumagai and Oba) uses a static permittivity of 7.9 to 9.6 by axis.", "Only the nearest neighbours are listed, so longer bonds may be left out.", "The remaining notes are on the crystal's structure and ground state.", "The gap in r²SCAN+rVV10 is typically 20 to 30% too narrow, by our tests."], "caution": "Some of these results are doubtful; see the notes after them.", "values": {"host_band_gap_eV": 4.1, "stable_charges": [0, -1, -2], "transition_levels": [{"charges": "0/-1", "above_valence_band_eV": 1.62, "below_conduction_band_eV": 2.48}, {"charges": "-1/-2", "above_valence_band_eV": 3.89, "below_conduction_band_eV": 0.21}]}, "structure": {"cell": {"a": 6.204, "b": 10.927, "c": 10.959}, "sites": [["Sr", "4a", 0, 0, 0.25], ["Al", "8l", 0.001, 0.2591, 0], ["Se", "8k", 0.25, 0.25, 0.1672], ["Se", "8l", 0.2365, 0.9167, 0]], "relaxed_in": "r²SCAN+rVV10", "starting_structure": "a calculated one from the Materials Project"}, "ground_state": {"method": "r²SCAN+rVV10", "program": "our DFT code", "energy_above_hull_meV_per_atom": 0, "magnetic_order": "none"}, "notes_on_the_results": {"notes": ["VASP then ran HSE06 on six of the defect's structures and on the perfect cell, with the atoms held. Those are the states that were stable in r²SCAN or might become so, with any other spin that lay lowest in PBEsol but that neither of the two could hold, and the hybrid hasn't tested any other charge. The valence-band top is the perfect cell's highest level, moved by r²SCAN's step from its k-point to the true top, and the gap of 4.1 eV is HSE06's by our DFT code.", "As the Fermi level rises through the gap, the defect's charge goes from 0 to −1, then −2. (0/−1) lies 1.62 eV above the valence-band top and 2.48 eV below the conduction-band bottom. (−1/−2) lies 3.89 eV above the valence-band top and 0.21 eV below the conduction-band bottom. No positive state was found to be stable in the gap (though the crossing (+1/0) lies only 0.06 eV inside the valence band).", "Counting from the valence-band top, the study from r²SCAN+rVV10's energies, in the same gap, has (+1/0) at 0.27 eV; (0/−1) at 2.05 eV; (−1/−2) at 3.65 eV.", "At a charge of −1, with four unpaired electrons and 96% of the atoms' spin on one Fe, it has 4 Se at 2.45 to 2.50 Å, where Al had 4 Se at 2.38 to 2.42 Å. At a charge of −2, with three unpaired electrons and 99% of the atoms' spin on one Fe, it has 4 Se at 2.51 Å and 2 Al at 2.97 to 3.04 Å, where Al had 4 Se at 2.38 to 2.42 Å and 2 Al at 3.10 to 3.12 Å. At a charge of 0, with five unpaired electrons and 86% of the atoms' spin on one Fe, it has 4 Se at 2.40 to 2.44 Å, where Al had 4 Se at 2.38 to 2.42 Å.", "In HSE06 some of the charge is in a band at a charge of +3, so that state is left out.", "Where Fe has a partly filled d or f shell, its levels are less sure, since its structures and spins come from semilocal functionals, and a hybrid too can misplace such a shell. That near the conduction-band bottom, and at so high a charge, (−1/−2) may not lie in the gap at all, given the error of the correction for the cell's size.", "HSE06 often makes so wide a gap too narrow, by a few tenths of an eV or, in the widest, by over 2 eV, so levels may lie further from one edge or both than is given, and one just inside the true gap may be missed."]}, "run_times": {"this_property": ["Our DFT code, r²SCAN single point, 2 runs (14 atoms): 10 s (32 k-points) and 17 s (108 k-points) on 4 vCPUs (AMD EPYC).", "Our DFT code, r²SCAN single point with band energies (14 atoms, 32 k-points, bands at 57 k-points): 11 s on 16 vCPUs (AMD EPYC).", "Our DFT code, r²SCAN single point with band energies (14 atoms, 32 k-points, bands at 26 k-points): 15 s on 4 vCPUs (AMD EPYC).", "Our DFT code, HSE06 single point with band energies (14 atoms, 18 k-points, bands at 5 k-points): 47 s on 16 vCPUs (AMD EPYC).", "Our DFT code, r²SCAN single point with band energies (14 atoms, 75 k-points, bands at 4 k-points): 9 s on 4 vCPUs (AMD EPYC).", "Our DFT code, r²SCAN DFPT Γ-point phonons, permittivity and Born charges with their ground state (14 atoms, 32 k-points, further k-points of its own for the field's response): 22 s on 16 vCPUs (AMD EPYC).", "pydefect, finite-size charge corrections, 46 runs: 1 to 4 s each on 4 vCPUs (AMD EPYC), summing to 1.7 min.", "Its runs, timed or not, include those on the perfect crystal, and the semilocal search for the defect's structures."]}}